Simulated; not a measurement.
{"formula": "LuTaO4", "space_group": "P2/c", "property": "phonon spectrum", "method": {"name": "harmonic phonons by finite displacements in r²SCAN", "program": "The DFT code for the forces and phonopy 4.13 for the interpolation, with our own scripts for the force constants and sums", "known_error": "In our tests of r²SCAN on insulators without moments, the highest optical frequency at Γ, without any longitudinal shift, was typically 1.3% from the measured one (91 crystals) and the entropy at 298 K 1.2% (62), with nine in ten within about 6 and 4%, but one soft polar mode was 30% too low."}, "notes": ["The force constants are from frozen waves at 8 distinct wavevectors, on a superlattice that is at least 10 Å across.", "The LO–TO splitting is from Born charges and ε∞ found by perturbation theory with r²SCAN.", "The optical frequencies at Γ are without the shift of the longitudinal modes.", "The sums over the modes are given whether or not the crystal survives to each temperature, and leave out anharmonicity and thermal expansion.", "An instability between the calculated wavevectors could be missed, as could a weak one to a uniform strain.", "The Debye temperature is that of a Debye spectrum with the same mean frequency, and can lie far from the usual one, which rests on the sound waves.", "The dispersion's lines are in the reciprocal axes of the conventional cell, and run from Γ up to the wave that doubles the primitive cell. A point with * is interpolated, which is least sure for the lowest branches, and can make a real mode imaginary. At ζ = 0 the longitudinal modes have their shift for that direction.", "Wavevectors q are in the reciprocal axes of the conventional cell.", "The values leave out spin–orbit coupling.", "The remaining notes are on the crystal's structure and ground state.", "In a wide-gap oxide of Ti, V, Nb, Ta, Mo or W, the gap in r²SCAN is typically 0 to 15% below the measured edge of absorption, by our tests.", "With spin–orbit coupling a gap in r²SCAN is usually too narrow, so it needn't be nearer the real one than the gap without."], "values": {"has_imaginary_modes": false, "highest_frequency_cm-1": 834, "optical_frequencies_at_gamma_cm-1": [93, 98, 109, 122, 127, 141, 152, 180, 183, 194, 212, 260, 272, 284, 284, 306, 311, 349, 388, 423, 423, 429, 514, 514, 535, 549, 623, 657, 670, 672, 704, 799, 821], "highest_longitudinal_frequency_at_gamma_cm-1": 830, "frequencies_at_zone_boundary_cm-1": {"q = (0, 1/2, 0)": [54, 66, 90, 97, 102, 112, 129, 130, 160, 161, 175, 181, 217, 242, 261, 265, 305, 319, 328, 334, 348, 365, 444, 447, 475, 502, 506, 527, 538, 657, 673, 695, 699, 703, 823, 830], "q = (1/2, 1/2, 0)": [69, 84, 100, 107, 115, 116, 143, 148, 156, 159, 190, 193, 213, 241, 258, 272, 295, 299, 334, 367, 378, 412, 431, 431, 458, 463, 513, 527, 627, 635, 637, 643, 657, 791, 793, 832], "q = (0, 0, 1/2)": [70, 70, 83, 83, 119, 119, 139, 139, 166, 166, 193, 193, 230, 230, 254, 254, 273, 273, 350, 350, 360, 360, 399, 399, 490, 490, 525, 525, 615, 615, 671, 671, 736, 736, 809, 809], "q = (1/2, 0, 1/2)": [74, 74, 97, 97, 115, 115, 130, 130, 179, 179, 192, 192, 235, 235, 259, 259, 294, 294, 341, 341, 383, 383, 406, 406, 480, 480, 528, 528, 602, 602, 640, 640, 738, 738, 817, 817], "q = (1/2, 0, 0)": [77, 78, 78, 90, 114, 133, 133, 147, 152, 156, 176, 177, 212, 233, 243, 247, 265, 271, 338, 368, 371, 387, 413, 444, 479, 489, 507, 537, 601, 635, 639, 643, 667, 798, 824, 834], "q = (1/2, 1/2, 1/2)": [83, 83, 95, 95, 104, 104, 123, 123, 185, 185, 206, 206, 257, 257, 276, 276, 280, 280, 348, 348, 393, 393, 443, 443, 460, 460, 515, 515, 607, 607, 648, 648, 721, 721, 814, 814], "q = (0, 1/2, 1/2)": [88, 88, 100, 100, 125, 125, 144, 144, 158, 158, 188, 188, 249, 249, 271, 271, 305, 305, 331, 331, 381, 381, 436, 436, 465, 465, 509, 509, 579, 579, 665, 665, 733, 733, 824, 824]}, "dispersion_cm-1": {"(ζ, 0, 0)": {"ζ = 0": [0, 0, 0, 93, 98, 122, 126, 127, 141, 161, 180, 183, 212, 229, 260, 272, 284, 284, 311, 349, 364, 388, 423, 429, 431, 514, 514, 549, 567, 623, 670, 672, 704, 799, 815, 821], "ζ = 1/4*": [42, 46, 86, 99, 106, 116, 131, 132, 144, 155, 178, 183, 211, 231, 254, 265, 272, 277, 322, 360, 368, 386, 417, 438, 448, 510, 510, 541, 581, 628, 655, 661, 684, 805, 814, 829], "ζ = 1/2": [77, 78, 78, 90, 114, 133, 133, 147, 152, 156, 176, 177, 212, 233, 243, 247, 265, 271, 338, 368, 371, 387, 413, 444, 479, 489, 507, 537, 601, 635, 639, 643, 667, 798, 824, 834]}, "(0, ζ, 0)": {"ζ = 0": [0, 0, 0, 93, 98, 109, 122, 133, 141, 152, 180, 183, 194, 212, 260, 284, 284, 295, 306, 323, 349, 423, 423, 429, 484, 514, 514, 535, 557, 657, 670, 672, 704, 720, 821, 830], "ζ = 1/4*": [33, 42, 62, 95, 108, 110, 127, 131, 145, 159, 183, 183, 207, 226, 263, 272, 291, 300, 320, 329, 345, 397, 428, 443, 479, 508, 522, 531, 540, 657, 672, 680, 704, 712, 822, 830], "ζ = 1/2": [54, 66, 90, 97, 102, 112, 129, 130, 160, 161, 175, 181, 217, 242, 261, 265, 305, 319, 328, 334, 348, 365, 444, 447, 475, 502, 506, 527, 538, 657, 673, 695, 699, 703, 823, 830]}, "(0, 0, ζ)": {"ζ = 0": [0, 0, 0, 93, 98, 122, 124, 127, 141, 152, 180, 183, 199, 212, 260, 272, 284, 284, 311, 349, 361, 388, 423, 429, 470, 514, 514, 549, 608, 623, 670, 672, 704, 754, 799, 821], "ζ = 1/4*": [39, 47, 80, 100, 104, 118, 123, 132, 143, 161, 187, 190, 209, 223, 257, 261, 280, 296, 309, 354, 362, 375, 406, 420, 477, 511, 519, 533, 609, 622, 671, 672, 716, 750, 802, 817], "ζ = 1/2": [70, 70, 83, 83, 119, 119, 139, 139, 166, 166, 193, 193, 230, 230, 254, 254, 273, 273, 350, 350, 360, 360, 399, 399, 490, 490, 525, 525, 615, 615, 671, 671, 736, 736, 809, 809]}}, "density_of_states": {"bin_width_cm-1": 50, "percent_of_modes": [1, 9, 13, 10, 6, 10, 6, 6, 6, 5, 7, 2, 5, 5, 3, 2, 6]}, "mean_frequency_cm-1": 361, "mean_frequency_by_element_cm-1": {"Lu": 129, "Ta": 187, "O": 463}, "debye_temperature_of_the_mean_frequency_K": 693, "widest_gap_cm-1": 0, "zero_point_energy_meV_per_atom": 67.2, "vibrational_free_energy_meV_per_atom": {"50 K": 67, "100 K": 65, "200 K": 55, "298 K": 38, "600 K": -52, "1000 K": -225}, "vibrational_entropy_J_per_K_mol_atoms": {"50 K": 1.6, "100 K": 5.6, "200 K": 13.7, "298 K": 20.5, "600 K": 35.3, "1000 K": 47.4}, "isochoric_heat_capacity_J_per_K_mol_atoms": {"50 K": 3.5, "100 K": 8.4, "200 K": 15.1, "298 K": 18.9, "600 K": 23.0, "1000 K": 24.2}, "isochoric_specific_heat_at_298_K_J_per_g_K": 0.27, "mean_on_site_force_constant_N_per_m": {"Lu": 217, "Ta": 590, "O": 238}, "rms_displacement_along_one_axis_at_298_K_Å": {"Lu": 0.065, "Ta": 0.057, "O": 0.078}, "rms_displacement_along_one_axis_at_0_K_Å": {"Lu": 0.03, "Ta": 0.027, "O": 0.054}, "rms_displacement_by_axis_at_298_K_Å": {"Lu": {"a": 0.062, "b": 0.068, "c": 0.064}, "Ta": {"a": 0.056, "b": 0.06, "c": 0.053}, "O": {"a": 0.075, "b": 0.079, "c": 0.079}}}, "structure": {"cell": {"a": 5.054, "b": 5.428, "c": 5.232, "beta": 96.04}, "sites": [["Lu", "2e", 0, 0.2309, 0.25], ["Ta", "2f", 0.5, 0.6967, 0.25], ["O", "4g", 0.2476, 0.0833, 0.595], ["O", "4g", 0.267, 0.4326, -0.0008]], "relaxed_in": "r²SCAN", "starting_structure": "a calculated one from the Materials Project"}, "ground_state": {"method": "r²SCAN", "program": "dft", "energy_above_hull_meV_per_atom": 0, "magnetic_order": "none"}, "notes_on_the_results": {"notes": ["The zone's boundary is listed only where a wave doubles the cell. The softest mode there has 57% of its kinetic energy on Lu and 36% on Ta. Lu moves furthest.", "The spectrum has no gap wider than 6 cm⁻¹."]}, "run_times": {"this_property": ["r²SCAN single point, 21 runs (12 atoms, 96 k-points): 18 to 58 s each on 4 vCPUs, summing to 10 min.", "r²SCAN single point, 64 runs (24 atoms, 48 k-points): 11 to 53 s each on 16 vCPUs, summing to 20 min.", "r²SCAN DFPT permittivity and Born charges with their ground state (12 atoms, 72 k-points, 288-point k-mesh for the field's response in a reduced basis): 66 s on 16 vCPUs (AMD EPYC).", "phonopy, phonon spectrum and thermal properties from given force constants (12 atoms): 9 s on 4 vCPUs (Intel Xeon).", "phonopy, phonon density of states from given force constants (12 atoms): 4 s on 4 vCPUs (Intel Xeon).", "phonopy, phonon dispersion from given force constants (12 atoms): 1 s on 4 vCPUs (Intel Xeon).", "Together these used 6.3 vCPU-hours."]}}